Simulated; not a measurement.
{"formula": "VMo2Te6", "space_group": "C2/m", "property": "orbital make-up of the electronic states", "method": {"name": "r²SCAN+rVV10, with Löwdin's projections of the states", "program": "our DFT code", "known_error": "In our tests on 61 crystals, our DFT code and VASP agreed within 0.05 eV on a centre and 1 point on a share nine times in ten, but another choice of orbitals often changes a share by 10 to 60% of itself, and typically moves a centre by 0.1 eV, or by 0.3 for an early metal's d and 0.7 for a metal's p."}, "notes": ["Our DFT code projects the states on free atoms' orbitals, made orthogonal by Löwdin's method, and our own script averages over energy, so counts and shares are approximate.", "A shell's centre is the mean energy of the middle 80% of its filled states, over all its element's atoms, and its marks are the means around their 10% and 90% points. Its count includes its share of the bonds, so a formally empty shell has one too.", "Energies are from the Fermi level, and states are counted down to −17 eV. A shell may have gaps between its marks, so its centre is a mean and needn't be a level. Weight in a distant band can pull a mark far out, and the centre too.", "Densities of states are of both spins, and are converged to about 5%, except beside narrow peaks and in dips. Those at the Fermi level are averaged over about 0.1 eV, so beside a steep edge they take in its tail.", "The rest of the states lies in shells that aren't named, such as most elements' outer s, or in no orbital, as between the atoms. Most metals' empty p shells aren't projected on, so their neighbours' counts and shares take in part of that weight.", "These states are calculated without spin–orbit coupling, which would split Te 5p.", "The remaining notes are on the crystal's structure and ground state.", "r²SCAN+rVV10 can give a metal moments that are too large, or that the real one lacks, and can choose the wrong order."], "values": {"filled_shells": {"V 3d": {"electrons_per_atom": 3.8, "centre_eV": -1.32, "lower_mark_eV": -4.0, "upper_mark_eV": -0.3}, "Mo 4d": {"electrons_per_atom": 5.4, "centre_eV": -2.52, "lower_mark_eV": -6.1, "upper_mark_eV": -0.8}, "Te 5s": {"electrons_per_atom": 1.8, "centre_eV": -11.27, "lower_mark_eV": -12.4, "upper_mark_eV": -7.4}, "Te 5p": {"electrons_per_atom": 4.2, "centre_eV": -2.93, "lower_mark_eV": -5.1, "upper_mark_eV": -0.9}}, "states_at_the_fermi_level_per_eV_per_atom": 0.37, "mean_states_per_eV_per_atom_in_ranges_from_the_fermi_level": {"−1.5 to 0 eV": 0.84, "−0.3 to 0 eV": 0.56, "0 to 0.3 eV": 0.32, "0 to 1.5 eV": 0.43}, "shares_at_the_fermi_level_percent": {"Te 5p": 46, "V 3d": 30, "Mo 4d": 19, "Te 5s": 1, "the rest": 3}, "states_at_the_fermi_level_per_eV_per_atom_of_its_element": {"V 3d": 0.99, "Mo 4d": 0.32, "Te 5s": 0.007, "Te 5p": 0.26}}, "structure": {"cell": {"a": 17.554, "b": 3.441, "c": 8.172, "beta": 107.07}, "sites": [["V", "2a", 0, 0, 0], ["Mo", "4i", 0.3105, 0, 0.6098], ["Te", "4i", 0.1571, 0, 0.6128], ["Te", "4i", 0.1654, 0, 0.1074], ["Te", "4i", 0.482, 0, 0.7356]], "relaxed_in": "r²SCAN+rVV10", "starting_structure": "a calculated one from the Alexandria database"}, "ground_state": {"method": "r²SCAN+rVV10", "program": "our DFT code", "energy_above_hull_meV_per_atom": 81, "magnetic_order": "antiferromagnetic"}, "notes_on_the_results": {"notes": ["Within 1.5 eV of the Fermi level the density of states, per eV and atom and averaged over about 0.1 eV, is highest (1.14) at −1.40 eV. Within 1.5 eV of the Fermi level it is lowest (0.30) at +0.15 eV."]}, "run_times": {"this_property": ["Our DFT code, r²SCAN+rVV10 single point with density of states (18 atoms, 150 k-points, 608-point k-mesh for the density of states, spin-polarised): 5.2 min on 16 vCPUs (AMD EPYC)."]}}